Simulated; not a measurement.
{"material": "amorphous Fe₆₈B₂₃Cr₉", "nominal_atomic_percent": {"B": 23.0, "Cr": 9.0, "Fe": 68.0}, "how_its_cells_were_made": "The learned potential PET-OMat-S 1.0 cooled 4 melts of about 100 atoms (starting temperature 2400 to 2800 K) at 65 to 76 K/ps, with its pressure corrected to DFT's, to 45% of their starting temperature, and then to 300 K in a few ps. VASP, in r²SCAN at one k-point, with collinear spin from a ferromagnetic start, then relaxed each glass's atoms and volume at 0 K. So fast a quench leaves more disorder than a real glass has, and the composition may really crystallise or unmix.", "cell": "Number 3 of 4. One cell's values scatter about the glass's.", "atoms_in_the_cell": {"B": 22, "Cr": 9, "Fe": 66}, "structure": {"method": "A learned potential's quench, relaxed in r²SCAN by VASP.", "cubic_cell_side_angstrom": 10.043, "positions_angstrom": {"B": [[6.24, 1.2, 9.99], [1.83, 3.13, 6.65], [9.62, 7.1, 8.61], [2.23, 4.7, 0.23], [1.95, 7.57, 2.35], [3.8, 5.74, 7.32], [7.03, 4.91, 1.87], [9.14, 0.63, 8.77], [5.11, 6.52, 2.37], [3.84, 7.79, 2.39], [9.08, 1.86, 7.55], [5.39, 4.24, 4.72], [6.79, 7.29, 9.68], [0.37, 4.06, 2.97], [1.97, 7.12, 5.44], [6.27, 0.35, 6.65], [5.77, 1.26, 3.58], [2.97, 1.86, 9.33], [3.96, 8.47, 9.18], [7.81, 6.43, 5.88], [6.81, 5.72, 8.59], [0.04, 9.21, 5.9]], "Cr": [[9.78, 5.47, 5.05], [0.51, 0.14, 0.31], [8.56, 8.65, 9.92], [2.73, 1.38, 1.51], [9.9, 3.6, 6.75], [1.05, 1.76, 8.28], [8.25, 7.9, 4.34], [9.77, 7.31, 1.92], [5.07, 4.36, 8.42]], "Fe": [[8.74, 5.45, 7.51], [4.1, 2.6, 3.89], [0.48, 5.07, 1.18], [6.31, 8.24, 6.11], [4.58, 0.12, 5.1], [2.45, 7.48, 7.78], [7.64, 4.27, 5.42], [8.03, 1.8, 5.78], [2.94, 8.42, 4.07], [4.39, 0.37, 0.02], [6.46, 5.99, 4.01], [7.74, 7.49, 7.82], [6.49, 9.79, 1.67], [1.24, 2.89, 0.28], [0.3, 9.07, 8.03], [5.19, 7.11, 8.21], [3.87, 5.71, 4.2], [5.39, 1.98, 1.69], [1.51, 5.88, 3.51], [3.92, 3.51, 0.41], [5.5, 8.17, 3.63], [3.14, 1.57, 6.44], [4.88, 1.87, 8.24], [4.21, 9.99, 2.67], [5.74, 2.4, 5.83], [1.21, 9.53, 2.47], [0.3, 1.8, 2.36], [1.93, 5.37, 6.46], [8.68, 3.47, 1.64], [0.02, 7.26, 6.54], [3.42, 6.09, 9.4], [8.37, 5.78, 0.06], [9.19, 3.31, 9.23], [6.76, 3.36, 3.42], [2.81, 8.73, 0.86], [3.84, 3.93, 6.12], [2.09, 9.27, 6.16], [4.06, 7.42, 5.93], [7.82, 1.43, 2.92], [9.28, 3.0, 4.2], [5.14, 7.97, 0.78], [7.22, 7.2, 1.85], [7.29, 3.63, 7.75], [2.18, 0.92, 4.19], [2.45, 9.92, 8.76], [4.95, 4.44, 2.4], [2.66, 3.73, 8.36], [7.23, 1.39, 8.24], [1.68, 3.44, 4.66], [6.67, 3.4, 0.22], [9.58, 0.3, 4.27], [6.26, 9.31, 8.81], [3.14, 5.99, 1.64], [2.42, 3.75, 2.38], [6.98, 10.02, 4.57], [8.7, 5.43, 2.97], [0.6, 8.07, 4.2], [0.79, 5.33, 8.78], [0.54, 1.3, 6.07], [5.91, 5.54, 6.44], [8.21, 1.27, 0.56], [1.06, 7.49, 9.98], [4.35, 9.44, 7.36], [8.32, 9.66, 6.86], [5.69, 5.63, 0.41], [8.8, 9.44, 2.27]]}}, "density": {"method": "The volume that VASP's r²SCAN gave after the learned potential's quench.", "known_error": "Against 31 measured amorphous metals it was 3% high on average, and its root-mean-square error in a change was 9%.", "g_per_cm3": 7.2}}